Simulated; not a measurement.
{"formula": "Na2Sr3CeO6", "space_group": "C2/m", "property": "Bader charges", "method": {"name": "r²SCAN, with Bader's analysis of the density", "program": "our DFT code", "known_error": "In our tests on over 100 crystals, our DFT code's and VASP's mean charges of an element differed by 0.01 e in the median, and by about 0.3 e at most, in perchlorates, where our DFT code's match a calculation with all the electrons."}, "notes": ["A Bader charge is not an oxidation state: in a salt it's usually smaller, and in an alloy it also counts how the atoms share the space.", "Our own script averages the atoms' charges, and gives any maximum of the density on a bond between two like atoms of a non-metal or metalloid to those atoms.", "The remaining notes are on the crystal's structure and ground state.", "The gap in r²SCAN is typically 20 to 30% too narrow, by our tests."], "values": {"mean_charges_e": {"Na": 0.86, "Sr": 1.53, "Ce": 2.26, "O": -1.43}, "mean_basin_volumes_Å3": {"Na": 8.8, "Sr": 16.7, "Ce": 16.3, "O": 17.3}}, "structure": {"cell": {"a": 6.152, "b": 10.628, "c": 6.085, "beta": 109.36}, "sites": [["Na", "4g", 0, 0.1654, 0], ["Sr", "2c", 0, 0, 0.5], ["Sr", "4h", 0, 0.3259, 0.5], ["Ce", "2b", 0, 0.5, 0], ["O", "4i", 0.2822, 0, 0.2408], ["O", "8j", 0.232, 0.3488, 0.2409]], "relaxed_in": "r²SCAN", "starting_structure": "a calculated one from the Alexandria database"}, "ground_state": {"method": "r²SCAN", "program": "our DFT code", "energy_above_hull_meV_per_atom": 24, "magnetic_order": "none"}, "run_times": {"this_property": ["Our DFT code, r²SCAN single point with Bader charges (12 atoms, 6×6×6 k-mesh): 29 s on 4 vCPUs (Intel Xeon)."]}}